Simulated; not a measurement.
{"formula": "SrHfGe2O7", "space_group": "C2", "property": "refractive index and optical absorption", "method": {"name": "r²SCAN by independent particles, moved to HSE06's gap, without excitons, local fields, phonons or spin–orbit coupling", "program": "dft", "known_error": "In our tests on 54 crystals with direct gaps over 1.2 eV, it missed the refractive index measured below the gap by 3% on average, while Abbe numbers were about a quarter too high, and absorption near the edge was often only half the measured."}, "notes": ["The remaining notes are on the crystal's structure and ground state.", "The gap in r²SCAN is typically 20 to 30% too narrow, by our tests."], "structure": {"cell": {"a": 7.2, "b": 8.835, "c": 4.846, "beta": 100.15}, "sites": [["Sr", "2a", 0, 0, 0], ["Hf", "2a", 0, 0.5949, 0], ["Ge", "4c", 0.2165, 0.2713, 0.4275], ["O", "2b", 0, 0.1935, 0.5], ["O", "4c", 0.1224, 0.7771, 0.2628], ["O", "4c", 0.1758, 0.439, 0.235], ["O", "4c", 0.2169, 0.6284, 0.7846]], "relaxed_in": "r²SCAN", "starting_structure": "a calculated one from the Open Quantum Materials Database"}, "values": {"refractive_index_at_long_wavelengths": 1.79, "electronic_permittivity": 3.19, "refractive_index_at_589_nm": 1.81, "refractive_index_at_589_nm_by_polarisation": {"at 18° from c": 1.79, "along b": 1.81, "at 28° from a": 1.83}, "birefringence_at_long_wavelengths": 0.041, "birefringence_at_589_nm": 0.042, "abbe_number": 51, "onset_of_direct_absorption_at_1_per_μm_eV": 5.84, "onset_above_band_gap_eV": 0.15, "onset_of_direct_absorption_at_10_per_μm_eV": 6.77, "direct_absorption_at_589_nm_per_μm": 0, "efficiency_of_an_ideal_solar_cell_0.5_μm_thick_by_direct_absorption_percent": 0.0}, "ground_state": {"method": "r²SCAN", "program": "dft", "energy_above_hull_meV_per_atom": 10, "magnetic_order": "none"}, "notes_on_the_results": {"notes": ["Every transition is moved up by 1.15 eV, which makes the least direct gap 5.69 eV, as in HSE06. That is also its band gap.", "The transition across r²SCAN's least direct gap, at Γ, is allowed: its Kane energy 2|p|²/m is 1.30 eV, as a mean over polarisations.", "Some polarisation reaches 1 per μm at 5.71 eV, and at 6.25 eV all of them do, a spread of 0.54 eV. The first polarisation lies at 36° from c and the last at 49° from a, 87° apart.", "Up to 13 eV, the mean ε₂, smoothed, has a peak of 4.6 at 8.4 eV.", "The onsets share the error of HSE06's gap. In our tests on crystals other than halides to which it gave 4 to 6 eV, HSE06 missed 14 measured band gaps by 0.4 eV on average, nearly always too narrow, and 28 edges of absorption by as much, either way."]}, "run_times": {"this_property": ["HSE06 single point with band energies (11 atoms, 36 k-points, bands at 5 k-points): 19 s on 16 vCPUs (AMD EPYC).", "r²SCAN single point with independent-particle optics, 2 runs (11 atoms, 120 k-points): 21 s (1 k-point for the optics, 32 empty bands) and 2.8 min (44 empty bands) on 4 vCPUs (AMD EPYC).", "Together these used 18 vCPU-minutes."]}}